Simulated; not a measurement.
{"formula": "SrIrAs", "space_group": "P2_13", "property": "Bader charges", "method": {"name": "r²SCAN, with Bader's analysis of the density", "program": "our DFT code", "known_error": "In our tests on over 100 crystals, our DFT code's and VASP's mean charges of an element differed by 0.01 e in the median, and by about 0.3 e at most, in perchlorates, where our DFT code's match a calculation with all the electrons."}, "notes": ["A Bader charge is not an oxidation state: in a salt it's usually smaller, and in an alloy it also counts how the atoms share the space.", "Our own script averages the atoms' charges, and gives any maximum of the density on a bond between two like atoms of a non-metal or metalloid to those atoms.", "Electrons between the atoms, as in an electride, count as an atom's unless the density has a maximum there.", "The values leave out spin–orbit coupling."], "values": {"mean_charges_e": {"Sr": 1.41, "Ir": -1.04, "As": -0.38}, "mean_basin_volumes_Å3": {"Sr": 19.4, "Ir": 28.1, "As": 22.4}}, "structure": {"cell": {"a": 6.541}, "sites": [["Sr", "4a", 0.1254, 0.1254, 0.1254], ["Ir", "4a", 0.8365, 0.8365, 0.8365], ["As", "4a", 0.4146, 0.4146, 0.4146]], "relaxed_in": "r²SCAN", "starting_structure": "a calculated one, made by putting other elements into a structure from the Materials Project or the Crystallography Open Database and relaxing it with the learned potential PET-OMat"}, "ground_state": {"method": "r²SCAN", "program": "our DFT code", "energy_above_hull_meV_per_atom": 0, "magnetic_order": "none"}, "run_times": {"this_property": ["Our DFT code, r²SCAN single point with Bader charges (12 atoms, 432 k-points): 50 s on 4 vCPUs (AMD EPYC)."]}}